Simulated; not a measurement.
{"formula": "Cs3Mg2H7", "space_group": "I4/mmm", "property": "orbital make-up of the electronic states", "method": {"name": "r²SCAN, with Löwdin's projections of the states", "program": "our DFT code", "known_error": "In our tests on 61 crystals, our DFT code and VASP agreed within 0.05 eV on a centre and 1 point on a share nine times in ten, but another choice of orbitals often changes a share by 10 to 60% of itself, and typically moves a centre by 0.1 eV, or by 0.3 for an early metal's d and 0.7 for a metal's p."}, "notes": ["Our DFT code projects the states on free atoms' orbitals, made orthogonal by Löwdin's method, and our own script averages over energy, so counts and shares are approximate.", "A shell's centre is the mean energy of the middle 80% of its filled states, over all its element's atoms, and its marks are the means around their 10% and 90% points. Its count includes its share of the bonds, so a formally empty shell has one too.", "Energies are from the valence-band top, and states are counted down to −12 eV, or −17 for Cs 5p. A shell may have gaps between its marks, so its centre is a mean and needn't be a level. Weight in a distant band can pull a mark far out, and the centre too.", "The shares of the highest filled and the lowest empty state are means over any states that are degenerate with them. Those within 0.3 eV can differ, since a flatter band nearby can outweigh that state.", "The empty d shell of Cs isn't projected on, so the other atoms' shares take in part of that weight.", "These states are calculated without spin–orbit coupling, which would split Cs 5p.", "The remaining notes are on the crystal's structure and ground state.", "The gap in r²SCAN is typically 20 to 30% too narrow, by our tests."], "caution": "Some of these results are doubtful; see the notes after them.", "values": {"filled_shells": {"Cs 5p": {"electrons_per_atom": 6.0, "centre_eV": -7.62, "lower_mark_eV": -8.3, "upper_mark_eV": -6.3}, "H 1s": {"electrons_per_atom": 1.6, "centre_eV": -1.23, "lower_mark_eV": -3.4, "upper_mark_eV": -0.3}}, "shares_within_0.3_eV_of_the_valence_band_top_percent": {"H 1s": 92, "the rest": 8}, "shares_within_0.3_eV_of_the_conduction_band_bottom_percent": {"H 1s": 12, "the rest": 88}, "shares_of_the_highest_filled_state_percent": {"H 1s": 93, "the rest": 7}, "shares_of_the_lowest_empty_state_percent": {"H 1s": 10, "the rest": 90}}, "structure": {"cell": {"a": 4.271, "c": 23.294}, "sites": [["Cs", "2a", 0, 0, 0], ["Cs", "4e", 0, 0, 0.1841], ["Mg", "4e", 0, 0, 0.4093], ["H", "2b", 0, 0, 0.5], ["H", "4e", 0, 0, 0.3262], ["H", "8g", 0, 0.5, 0.0916]], "relaxed_in": "r²SCAN", "starting_structure": "a calculated one, made by putting other elements into a structure from the Materials Project or the Crystallography Open Database and relaxing it with the learned potential PET-OMat"}, "ground_state": {"method": "r²SCAN", "program": "our DFT code", "energy_above_hull_meV_per_atom": 35, "magnetic_order": "none"}, "notes_on_the_results": {"notes": ["The highest energy at which Cs 5p holds most of the states is −6.61 eV, and the next band begins 2.55 eV above that.", "The rest of the states lies in shells that aren't named, such as most elements' outer s, or in no orbital, as between the atoms. At the conduction-band bottom it is so large that the named shells are a poor description. Most metals' empty p shells aren't projected on, so their neighbours' counts and shares take in part of that weight."]}, "run_times": {"this_property": ["Our DFT code, r²SCAN single point with density of states (12 atoms, 6×6×6 k-mesh, 13×13×13 k-mesh for the density of states): 11 s on 16 vCPUs (Intel Xeon)."]}}